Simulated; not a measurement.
{"formula": "Na3Ho2ScTe6", "space_group": "C2/m", "property": "refractive index and optical absorption", "method": {"name": "r²SCAN+rVV10 by independent particles, moved to HSE06's gap, without excitons, local fields, phonons or spin–orbit coupling", "program": "our DFT code", "known_error": "We have no test with 4f electrons held in the core, and in our tests on 54 other crystals with direct gaps over 1.2 eV, it missed the refractive index measured below the gap by 3% on average."}, "notes": ["If p, d or f levels of Te form a band edge, spin–orbit coupling mixes them, which can brighten a weak or forbidden transition, though not one that parity forbids, and can shrink the spread between polarisations. The 4f electrons of Ho are held in the core, so every transition from or to them is missing, and the real crystal can absorb light below these onsets.", "The onsets share the error of HSE06's gap. In our tests on six semiconductors with 4f electrons in the core, HSE06's gap was narrower than the measured one, mostly an edge of absorption, by 0.35 eV on average and by up to 0.6.", "The remaining notes are on the crystal's structure and ground state.", "Ho is calculated as trivalent, with its 4f electrons held in the core, so their moment and levels are left out. Its PAW file is pslibrary's, regenerated with an added f projector that was set by agreement with VASP.", "The gap in r²SCAN+rVV10 is typically 20 to 30% too narrow, by our tests.", "With spin–orbit coupling a gap in r²SCAN+rVV10 is usually too narrow, so it needn't be nearer the real one than the gap without.", "The ground state's values with spin–orbit coupling are our DFT code's without it, plus the changes that VASP finds in r²SCAN, since our DFT code can't add it with our PAW files that hold 4f electrons in the core."], "caution": "Some of these results are doubtful; see the notes after them.", "values": {"refractive_index_at_long_wavelengths": 2.66, "electronic_permittivity": 7.05, "refractive_index_at_589_nm": 3.05, "refractive_index_at_589_nm_by_polarisation": {"perpendicular to the ab plane": 2.77, "along b": 3.18, "along a": 3.18}, "birefringence_at_long_wavelengths": 0.204, "birefringence_at_589_nm": 0.415, "abbe_number": null, "onset_of_direct_absorption_at_1_per_μm_eV": 2.41, "onset_above_band_gap_eV": 0.76, "onset_of_direct_absorption_at_10_per_μm_eV": 2.57, "direct_absorption_at_589_nm_per_μm": 0, "efficiency_of_an_ideal_solar_cell_0.5_μm_thick_by_direct_absorption_percent": 9.0}, "structure": {"cell": {"a": 7.481, "b": 12.959, "c": 7.823, "beta": 108.6}, "sites": [["Na", "2a", 0, 0, 0], ["Na", "4g", 0, 0.3299, 0], ["Ho", "4h", 0, 0.1662, 0.5], ["Sc", "2d", 0, 0.5, 0.5], ["Te", "4i", 0.2536, 0, 0.7306], ["Te", "8j", 0.2384, 0.3381, 0.7304]], "relaxed_in": "r²SCAN+rVV10", "starting_structure": "a calculated one from the Alexandria database"}, "ground_state": {"method": "r²SCAN+rVV10", "program": "our DFT code", "energy_above_hull_meV_per_atom": 4, "magnetic_order_without_4f_moments": "none"}, "notes_on_the_results": {"notes": ["Every transition is moved up by 0.49 eV, which makes the least direct gap 2.38 eV, as in HSE06. The band gap in HSE06 is 1.65 eV, and without phonons nothing is absorbed between the two.", "The transition across r²SCAN+rVV10's least direct gap, at Γ, is weak: its Kane energy 2|p|²/m is 0.90 eV, as a mean over polarisations. Several states lie at each end, and the Kane energy is summed over those at one end. The first transition at that point whose mean Kane energy is 1 eV or more lies 0.07 eV higher.", "Some polarisation reaches 1 per μm at 2.40 eV, and at 2.60 eV all of them do, a spread of 0.20 eV. The first polarisation lies along b and the last perpendicular to the ab plane, 90° apart.", "Up to 9 eV, the mean ε₂, smoothed by 0.1 eV, has peaks of 10 at 3.1 eV and 8.7 at 5.2 eV.", "The mean index rises by 0.6587 from 656 to 486 nm, for an Abbe number of 3.1, which doesn't count, since the crystal absorbs at or near those wavelengths.", "Sunlight (AM1.5G) offers 24.1 mA/cm² above the band gap of 1.65 eV, of which a film 500 nm thick on a mirror, with no reflection at its front, absorbs 7.4 by direct transitions. With only the radiative loss of a perfect absorber with that gap, a film's efficiency would be 9.0%. With so indirect a gap a real film also absorbs with a phonon's help, as silicon does, and could be far more efficient.", "Spin–orbit coupling, which is left out, narrows the least direct gap by an estimated 0.30 eV, and may move the onsets by as much. The absorption at 589 nm could then be much stronger.", "The remaining notes are on the crystal's structure and ground state.", "The ground state's band edges weren't searched for again with spin–orbit coupling, so its gap with that may be too wide."]}, "run_times": {"this_property": ["Our DFT code, HSE06 single point with band energies (12 atoms, 45 k-points, bands at 7 k-points): 5.0 min on 16 vCPUs (Intel Xeon).", "Our DFT code, r²SCAN+rVV10 single point with independent-particle optics (12 atoms, 60 k-points, 30-point k-mesh for the optics, 157 bands, k·p interpolation between the k-points): 68 s on 4 vCPUs (AMD EPYC).", "Our DFT code, r²SCAN+rVV10 single point with independent-particle optics (12 atoms, 60 k-points, 1 k-point for the optics, 38 empty bands): 25 s on 4 vCPUs (AMD EPYC).", "Together these used 87 vCPU-minutes."]}}